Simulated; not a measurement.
{"formula": "Li8PbO6", "space_group": "R-3", "property": "doping limits", "method": {"name": "r²SCAN supercells of the charged native defects, at one k-point, corrected for their size, and set against HSE06's band edges", "program": "VASP 6.6.1, with our DFT code for the band edges and the permittivity, and pydefect 0.10.1 for the correction", "known_error": "Where two crystals' limits differed by 0.75 eV or more, the one with the lower value had reached the higher measured carrier density in 26 of 26 p-type pairs, mostly against three oxides, and 36 of 47 n-type ones, and in wide gaps the limits can be too hopeful by 0.7 eV or more."}, "notes": ["The limits are from vacancies of Li, Pb and O; interstitial Li, Pb and O; the antisites O on Li, O on Pb, Li on O, Pb on O, Pb on Li and Li on Pb. Net charges are in brackets, with any spin. With its electrons paired, each is taken at its usual charges, or, if it has none, at growing charges of both signs, up to one that is too great for it, and beyond 4 only as far as its ions' full charges lead. Unpaired electrons are tried where one of those states has a level for them. A listed state needn't be the defect's stable one anywhere in the gap, and at a high charge may include carriers that the host traps beside it. The supercell has 90 atoms, and its images lie 9.9 Å apart. There, at one mean-value k-point, away from Γ, VASP relaxed 85 defect structures with PBEsol, and then, with r²SCAN, each defect's best at each charge that it held. A relaxation stops, often at its first step in the second functional, once it is predicted to gain under 4 meV more in the first or 8 meV in the second, and that gain is counted. One that runs out of steps may have up to 50 meV left. The size correction (after Kumagai and Oba) uses a static permittivity of 11.9 to 12.2 by axis.", "A limit is the Fermi level at which the first of these native defects costs nothing, and says nothing of whether a dopant dissolves or is shallow.", "The remaining notes are on the crystal's structure and ground state.", "The gap in r²SCAN is typically 20 to 30% too narrow, by our tests."], "caution": "Some of these results are doubtful; see the notes after them.", "values": {"host_band_gap_eV": 4.08, "p_type_limit_above_valence_band_eV": 1.24, "n_type_limit_below_conduction_band_eV": 1.2, "growth_for_these_limits": "the best for each doping"}, "structure": {"cell": {"a": 5.521, "c": 15.626}, "sites": [["Li", "6c", 0, 0, 0.3491], ["Li", "18f", 0.0199, 0.3712, 0.8787], ["Pb", "3a", 0, 0, 0], ["O", "18f", 0.0083, 0.3559, 0.7507]], "relaxed_in": "r²SCAN", "starting_structure": "a measured one from the Crystallography Open Database"}, "ground_state": {"method": "r²SCAN", "program": "our DFT code", "energy_above_hull_meV_per_atom": 0, "magnetic_order": "none"}, "notes_on_the_results": {"notes": ["Aligned by the mean electrostatic potential, HSE06's valence-band top lies 0.76 eV below r²SCAN's, and its conduction-band bottom 0.23 eV above r²SCAN's, whose gap is 3.10 eV with the supercell's settings. These values leave out spin–orbit coupling, which widens the ground state's gap by 0.02 eV. The chemical potentials are bounded by the crystal's competing phases, calculated in our DFT code with r²SCAN at 0 K, and by O₂ at 1000 K and 1 bar, with free energies from CODATA and the NIST-JANAF tables. Any lower form of its own formula is ignored.", "p-type limit: 1.24 eV, counted from the valence-band top into the gap. With the Fermi level there, Pb on Li (3+) costs nothing. This is in the growth that favours p-type doping most, with chemical potentials, counted from the elements at 0 K, of −2.42 eV for Li, −1.70 eV for Pb and −1.10 eV for O, in equilibrium with O₂ gas at 1000 K and 1 bar and solid Li₂O from the Materials Project.", "In that growth, with the Fermi level at the valence-band top, the formation energies, in the order in which the donors would pin it, are −3.71 eV for Pb on Li (3+), −1.09 eV for interstitial Li (+), −1.71 eV for Pb on Li (2+, spin 1/2), −1.58 eV for the O vacancy (2+), −2.81 eV for Pb on O (4+), −2.07 eV for Li on O (3+), −2.43 eV for interstitial Pb (4+), −0.96 eV for Pb on O (3+, spin 1/2), −0.78 eV for interstitial Pb (3+, spin 1/2), −0.34 eV for Li on O (2+, spin 1/2), 0.64 eV for interstitial Pb (2+), 0.33 eV for Pb on Li (+), 0.44 eV for the O vacancy (+, spin 1/2), 1.66 eV for O on Li (3+), 1.12 eV for Pb on O (2+), 1.66 eV for O on Li (2+, spin 1/2), 1.56 eV for Li on O (+), 2.60 eV for O on Li (+) and 5.87 eV for O on Pb (+, spin 1/2). For Pb on O (6+) there is only a rough estimate from PBEsol, by which it would pin the Fermi level later. Pb on Li (3+) has 6 O at 2.18 to 2.21 Å, where Li had 6 O at 2.12 to 2.49 Å and 3 Li at 2.48 Å (of which 3 Li are now 2.79 Å away).", "n-type limit: 1.20 eV, counted from the conduction-band bottom into the gap. With the Fermi level there, the Li vacancy (−) costs nothing. This is in the growth that favours n-type doping most, with chemical potentials, counted from the elements at 0 K, of −2.27 eV for Li, −1.09 eV for Pb and −1.40 eV for O, in equilibrium with solid Li₂O from the Materials Project and solid PbO from the Materials Project.", "In that growth, with the Fermi level at the conduction-band bottom, the formation energies, in the order in which the acceptors would pin it, are −1.20 eV for the Li vacancy (−), −1.95 eV for Li on Pb (3−), −1.90 eV for the Pb vacancy (4−), −0.40 eV for the Pb vacancy (3−, spin 1/2), −0.17 eV for O on Pb (4−), 0.00 eV for Li on Pb (2−, spin 1/2), 0.51 eV for O on Li (3−), 0.96 eV for O on Pb (3−, spin 1/2), 0.83 eV for interstitial O (2−), 2.85 eV for O on Pb (5−, spin 1/2), 1.16 eV for O on Li (2−, spin 1/2), 4.71 eV for O on Pb (6−), 1.25 eV for O on Li (−), 3.22 eV for O on Pb (2−), 2.09 eV for interstitial O (−, spin 1/2), 4.19 eV for Li on O (−) and 5.21 eV for O on Pb (−, spin 1/2). Where a defect costs more at a greater charge, by these energies it never takes that charge with the Fermi level in the gap. For a lower form of O on Pb (6−) there is only a rough estimate from PBEsol, by which it would pin the Fermi level later. Around the Li vacancy (−), its 4 nearest O (at first 1.87 to 2.00 Å away) move about 0.15 Å outwards.", "HSE06 often falls short in a gap this wide. DD-RSH-CAM, a hybrid whose exact exchange follows the crystal's screening in r²SCAN, puts the band edges 5.9 eV apart, by our DFT code and without spin–orbit coupling. In oxides that is often 0.5 eV or more too wide. With its edges in place of HSE06's, the same defects would give a p-type limit of 2.50 eV and an n-type limit of 1.71 eV. In our tests on four oxides and nitrides, published n-type limits lay within about 0.2 eV of DD-RSH-CAM's, and three p-type ones between the two hybrids'.", "O on Pb (2+) is left out, since it doesn't hold that charge here, and takes electrons from the valence band or from distant atoms. Li on O (3−), Li on O (2−), Pb on O (2−) and Pb on O (−) are left out, since each doesn't hold that charge here, and gives electrons to the conduction band or to distant atoms. Whether a defect holds a charge was tested only in PBEsol or r²SCAN, so a state that is left out might be held with the Fermi level between r²SCAN's band edge and HSE06's. One of the runs for O on Pb (2−) gave no usable energy, so a cheaper form may have been missed."]}, "run_times": {"this_property": ["Our DFT code, r²SCAN single point (15 atoms, 4×4×4 k-mesh): 6 s on 4 vCPUs (AMD EPYC).", "Our DFT code, HSE06 single point with band energies (15 atoms, 50 k-points, bands at 2 k-points): 29 s on 16 vCPUs (AMD EPYC).", "Our DFT code, r²SCAN single point with band energies (15 atoms, 196 k-points, bands at 4 k-points): 7 s on 4 vCPUs (AMD EPYC).", "Our DFT code, r²SCAN DFPT Γ-point phonons, permittivity and Born charges with their ground state (15 atoms, 4×4×4 k-mesh, further k-points of its own for the field's response): 15 s on 16 vCPUs (AMD EPYC).", "pydefect, finite-size charge corrections, 121 runs: 2 to 3 s each on 4 vCPUs, summing to 4.4 min.", "Our DFT code, r²SCAN DFPT permittivity and Born charges with their ground state (15 atoms, 4×4×4 k-mesh, further k-points of its own for the field's response): 8 s on 16 vCPUs (AMD EPYC).", "Our DFT code, RPA@r²SCAN dielectric matrix at one q-point with its ground state (15 atoms, 4 k-points, 1,234 empty bands, 150 eV screening cutoff): 16 s on 16 vCPUs (Intel Xeon).", "Our DFT code, DD-RSH-CAM single point (15 atoms, 50 k-points): 21 s on 16 vCPUs (AMD EPYC).", "Our DFT code, DD-RSH-CAM's screened stand-in single point with band energies (15 atoms, 50 k-points, bands at 2 k-points): 34 s on 16 vCPUs (AMD EPYC).", "Its runs, timed or not, include those on the perfect crystal, and any on an element, but not those behind its hull of competing phases."]}}